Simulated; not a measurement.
{"formula": "RhCuGa6", "space_group": "Cmmm", "property": "optical response and colour of a metal", "method": {"name": "r²SCAN", "program": "dft", "known_error": "In our tests on 21 metals, its reflectance near 633 nm missed the measured one by 4 percentage points in the median, but by 19 to 28 in copper, TiN and AuAl₂, and in an earlier test by 38 in VN."}, "notes": ["The spectrum is that of independent particles, without local fields or spin–orbit coupling. The free electrons' damping isn't calculated, but taken as 0.1 eV. The transitions between bands are smeared by 0.1 eV, and their lifetimes, which would smooth peaks and dips, are left out.", "A reflectance is a flat surface's at normal incidence, and the colour is that of its mirror reflection in daylight. They and ε are means over polarisations. The film is free-standing and has that mean ε, and the sunlight is AM1.5G. The sphere is far smaller than the wavelength, and a value for a range is a mean over photon energy.", "The lowest plasmon is taken as the first energy at which ε₁ rises through zero with an ε₂ under 2, or under 5 if that zero is sharp. The strongest peak of energy loss can lie far higher. Over 8 eV ε₁ often grazes zero, so the plasmon can be many eV wide, and another zero could have counted. Its energy hasn't been tested against measurement."], "values": {"unscreened_plasma_energy_of_free_electrons_eV": 6.21, "least_unscreened_plasma_energy_over_polarisations_eV": 4.87, "polarisation_of_plasmon_and_onset": "along a", "lowest_plasmon_eV": 14.69, "interband_onset_eV": null, "reflectance_percent": {"450 nm": 60, "550 nm": 58, "633 nm": 66, "650 nm": 67}, "permittivity_at_633_nm": {"ε1": -11, "ε2": 19}, "interband_ε2": {"0.5 eV": 83, "0.75 eV": 49, "1 eV": 37, "1.25 eV": 28, "1.5 eV": 25, "2 eV": 17, "3 eV": 15, "5 eV": 6.2}, "plasmonic_quality_−ε1/ε2_at_633_nm": 0.6, "colour_CIELAB": {"L*": 82, "a*": 5, "b*": 0, "C*": 5}, "sunlight_absorbed_by_an_opaque_piece_percent": 31, "daylight_through_a_10_nm_film_percent": 25, "width_of_hyperbolic_range_eV": 0.0, "absorption_of_a_small_sphere_in_water_um2_per_um3": {"400 to 700 nm": 14, "700 to 1350 nm": 3.8}, "mean_interband_ε2_from_800_to_2500_nm": 41}, "structure": {"cell": {"a": 4.175, "b": 11.921, "c": 5.451}, "sites": [["Rh", "2a", 0, 0, 0], ["Cu", "2d", 0, 0, 0.5], ["Ga", "4l", 0, 0.5, 0.2518], ["Ga", "8n", 0, 0.1856, 0.249]], "relaxed_in": "r²SCAN", "starting_structure": "a calculated one from the Alexandria database"}, "ground_state": {"method": "r²SCAN", "program": "dft", "energy_above_hull_meV_per_atom": 67, "magnetic_order": "none"}, "notes_on_the_results": {"notes": ["The free electrons' plasma energy is 6.21 eV (7.1 along a, 4.9 along b and 6.5 along c). The plasmon is given for light polarised along a, where the crystal conducts best. With the transitions between bands, the lowest plasmon lies at 14.69 eV, where that polarisation's ε₁ rises through zero and ε₂, with the free electrons' part, is 0.47.", "For light polarised along a, the ε₂ of the transitions between bands is already over 1 at 0.3 eV, the lowest energy that is looked at, so no onset is given. A clear window, in which it stays under 1 just above the plasmon, is looked for only where the plasmon lies under 5 eV.", "At 633 nm, by axis, ε is −21 + 19i along a, −5.6 + 23i along b and −7.0 + 14i along c. Depending on the polarisation, it reflects 77% along a, 61% along b and 60% along c, a contrast of 17 points.", "The absorption of a small sphere of it in water has no strong, clear peak between 0.5 and 5 eV, but rises to 86 μm² per μm³ by 5 eV. The sphere's plasmon needs ε₁ near −3.5 and a small ε₂.", "From 2.24 eV to 2.55 eV, ε₁ is negative for one polarisation and positive for another, and that is the widest of several such stretches. But to count as hyperbolic it has to be larger in size than ε₂ in both, and no such range is 0.05 eV wide. Within that stretch it comes nearest at 2.40 eV, where ε is −10 + 16i along a, 1.9 + 20i along b and −2.9 + 15i along c.", "The remaining notes are on the crystal's structure and ground state.", "The crystal's relaxation began in space group C2/m with 8 atoms in the primitive cell, and ended within 0.03 Å of the higher symmetry of space group Cmmm."]}, "run_times": {"this_property": ["r²SCAN single point with independent-particle optics (8 atoms, 480 k-points, 240-point k-mesh for the optics, 105 bands, k·p interpolation between the k-points): 2.2 min on 4 vCPUs (AMD EPYC)."]}}